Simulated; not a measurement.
{"property": "binding of a point defect to a dislocation", "host": "InP", "host_structure": "zinc-blende", "dislocation": "perfect 60° dislocation", "burgers_vector": "1/2⟨110⟩, 4.18 Å long", "line": "⟨110⟩", "glide_plane": "{111}", "core": "P core", "form": "glide set, with a 5/7 ring and a single period (rings as seen along the line)", "defect": "Ge in place of In", "series": ["Substitutes for In, and its vacancy, at the perfect 60° dislocation (P core) in InP, by defect", "Ge in place of In at the dislocations of InP, by dislocation"], "definition": "The defect's energy in the perfect crystal less that at its best place found at the core, each over the same cell without it, so that a positive value means attraction. The defect is defined by the atoms added and removed, and may take any shape. The main value has the Fermi level 63% of the way up each method's own gap, which is about as near to the middle as the clean cores stay neutral in HSE06, and on each side the charge that HSE06 makes stable there, among those found. The cores' own bands keep their filling.", "cell": "A periodic cell of 576 atoms, 16.7 Å long along the line, has two straight dislocations of opposite sign. Each lies 20 Å from the nearest other, and the cell was strained to cancel its mean stress, except along the line. They were begun undissociated, and the cell is too small for widely split partials. The two cores are chemically unlike, and can carry opposite charges, which shifts each one's electrostatic potential. One dislocation takes the defect.", "method": "Plane-wave PAW DFT in our DFT code, at 0 K, with no vibrations or spin–orbit coupling. Every run has a cutoff of 330 eV (the middle of its fade, and below the program's default for many elements) and Gaussian smearing of 0.01 eV. r²SCAN relaxed the structures, at its own lattice. The values in HSE06 and a dielectric-dependent r²SCAN hybrid (10.3% exact exchange, which is 1/ε∞ in r²SCAN) are single points on those. Each supercell's energy follows our DFT code's search for lower electronic states, magnetic ones included. The reference is a perfect supercell of 576 atoms with the same length along the line. Forces are under 0.02 eV/Å, at the k-point (¼, ¼, ¼). Charged cells have Kumagai and Oba's correction, with r²SCAN's static permittivity (a mean of 12.7), and the two cells are aligned by the potential at the atoms farthest from the cores. A charge counts only where our own test finds its carriers bound to the defect, and not spread through the cell or along a core. A carrier that only a hybrid's own relaxation would trap is missed.", "search": "At the core the learned potential PET-MAD made 57 relaxations, from unlike sites and from random leaps. At each charge of the main search another learned potential relaxed 37 starts. DFT relaxed 14 structures: the lowest of those and some sites picked for their strain or bonding, and at other charges its own lowest and some with a bond opened. The perfect crystal was searched likewise, with 5 in DFT.", "known_errors": "This kind of calculation missed its small check against measurements. In Si, r²SCAN binds neutral O 44% and neutral B 90% more strongly than measured, and neutral Au 53% more weakly, though measurements average over sites. A weaker check of sites, mostly against images of nitride alloys, passed with 9 of 10: in eight cases in GaN, AlN and diamond (four from one experiment) r²SCAN puts the solute on the observed side of the core, as its size alone would, and in GaN it picks the dislocation that gathers more Al, but not the one that gathers more Mg. Binding energies in other hosts, and the charge levels, are unchecked. In 15 repeats, a cell with 1.8 times the atoms changed r²SCAN's binding by 0.025 eV (3%) on average, and by up to 0.08 eV (20%) for a charged dopant in GaAs. In 5, a longer line changed it by 0.016 eV (1%) on average. In 29 random cases, two searches from different seeds, one twice as wide and neither with exchanges of atoms, gave main values within 0.05 eV in 25. For a vacancy and an interstitial in SiC they differed by 0.6 and 0.7 eV (19 and 66%). In 6 cases the energy at some charge differed by over 0.1 eV, so the other charges and the levels are less sure. On 67 bindings in 14 semiconductors, r²SCAN in VASP differed by 0.024 eV (2%) on average, and at most by 0.18 eV (43%), for Cu in InP. That leaves out five in which VASP ended in another spin state, and those in which it gave no value. In 58 tests of r²SCAN, PBEsol and RPBE on small cells, these settings gave forces within 0.5% of those at 600 eV with the default cores.", "doubts": ["A charged defect's binding here includes the electrostatic potential of a charged line, which depends on the distance to the other core, and in a real crystal on its screening."], "charge": {"at_the_core": 1, "in_the_perfect_crystal": 1}, "binding_energy_eV": {"r²SCAN": 0.71, "HSE06": 0.75, "dielectric-dependent r²SCAN hybrid": 0.75}, "agreement": "All find attraction. They span 0.04 eV, or 5% of their mean size.", "by_charge": {"+1": {"r²SCAN at the core": "4 P at 2.32–2.38 Å, 0.0 μB", "r²SCAN in the perfect crystal": "4 P at 2.38–2.39 Å, 0.0 μB", "binding_eV": {"r²SCAN": 0.71, "HSE06": 0.75}}, "0": {"r²SCAN at the core": "4 P at 2.39–2.58 Å, 1.0 μB, but not stable while the clean core is neutral, so the core itself may hold these carriers", "r²SCAN in the perfect crystal": "4 P at 2.43 Å, 1.0 μB, and metastable, as freeing carriers to a band gains 0.32 eV"}, "−1": {"r²SCAN at the core": "4 P at 2.46–2.69 Å, 0.0 μB, but not stable while the clean core is neutral, so the core itself may hold these carriers", "r²SCAN in the perfect crystal": "3 P at 2.43 Å, 0.0 μB, and metastable, as freeing carriers to a band gains 1.12 eV"}}, "charge_levels": {"about": "Transitions between the charges that count, in eV above the perfect crystal's valence edge, so with no shallow, hydrogen-like ones. HSE06 has only the charges that r²SCAN makes stable in or near its gap, at the core or in the crystal. The core's are given only within the window in which the clean core stays neutral, as judged by the clean array's bands and by opening or forming a bond to trap two carriers, with like trials of one.", "r²SCAN": {"crystal's_gap": 1.03, "in_the_perfect_crystal": "none found", "window": [0.53, 0.89], "at_the_core": "none found", "binding_eV_with_the_Fermi_level_at_the_window's_ends": [0.71, 0.71]}, "HSE06": {"crystal's_gap": 1.36, "in_the_perfect_crystal": "none found", "window": [0.81, 1.2], "at_the_core": "none found", "binding_eV_with_the_Fermi_level_at_the_window's_ends": [0.75, 0.75]}}, "by_place": {"about": "r²SCAN's binding at each unlike place that it relaxed, with the charge +1 there and in the perfect crystal.", "columns": ["x from the core's middle (Å)", "y", "the clean site's volume (% over the crystal's)", "nearest atoms", "binding (eV)"], "rows": [[1.6, -2.5, -6.5, "4 P at 2.32–2.38 Å", 0.71], [-1.7, -2.5, -4.9, "4 P at 2.30–2.42 Å", 0.56], [5.0, -2.4, -2.6, "4 P at 2.32–2.40 Å", 0.28], [-1.9, 1.0, -2.5, "4 P at 2.35–2.48 Å", 0.07], [-8.4, 11.4, 0.0, "4 P at 2.37–2.39 Å", 0.02, "between the dislocations"], [1.4, 4.4, 8.2, "4 P at 2.41–2.52 Å", -0.55]]}, "structures_in_r²SCAN": {"about": "Of the main states. Atoms are given in Å from the guest, with z along the line, and at the core y normal to {111}. The crystal's nearest neighbours are 2.56 Å apart. A Löwdin charge depends on its basis, and suits only a comparison of the two places.", "clean_core": {"period_ang": 4.18, "in_8.35_ang_of_line": {"rings_of_3_4_5_or_7_atoms": {"5": 2, "7": 6}, "atoms_without_their_four_usual_neighbours": {"P bonded to 2 In and 1 P": 2, "P bonded to 3 In and 1 P": 2}}, "shortest_and_longest_bonds_ang": {"In–P": [2.49, 2.72], "P–P": [2.21, 2.21]}, "least_and_greatest_bond_angle_deg": [83, 136]}, "at_the_core": {"ang_from_the_core's_middle": 3.0, "side": "the extra half-plane's (compressed)", "clean_site's_Voronoi_volume_percent_over_the_crystal's": -6.5, "clean_site's_neighbours": {"P": 4}, "electron's_potential_energy_at_the_clean_site_over_the_far_atoms'_eV": 0.39, "nearest_atoms": "4 P at 2.32–2.38 Å", "ang_off_its_site": 0.13, "host_atoms_that_moved_over_0.3_bonds": 0, "Lowdin_charge_e": 0.33, "moment_added_to_the_cell_muB": 0.0, "charge_correction_eV": 0.06, "atoms": ["Ge 0.00 0.00 0.00", "P -2.09 -0.93 0.34", "P 1.12 -0.71 1.95", "P -0.53 2.30 -0.14", "P 1.12 -0.77 -1.95", "P -2.44 2.41 -1.25", "In -3.23 0.00 -1.69", "In 3.47 0.21 1.67", "In 1.57 3.42 -1.07", "In -3.19 0.05 2.49", "In -2.15 -3.46 0.21", "In 1.32 -3.27 2.06", "In 0.02 0.13 -4.10", "P 2.93 2.67 1.11", "In 1.33 -3.31 -2.05", "In 0.04 0.14 4.19", "In 3.45 0.21 -2.42", "P -2.22 -0.95 -3.81", "P -2.46 2.49 2.87"]}, "in_the_perfect_crystal": {"nearest_atoms": "4 P at 2.38–2.39 Å", "ang_off_its_site": 0.0, "host_atoms_that_moved_over_0.3_bonds": 0, "Lowdin_charge_e": 0.35, "moment_added_to_the_cell_muB": 0.0, "charge_correction_eV": 0.06, "atoms": ["Ge 0.00 0.00 0.00", "P 0.00 2.38 0.00", "P -2.25 -0.80 0.00", "P 1.12 -0.79 1.95", "P 1.12 -0.79 -1.95", "In -1.21 3.36 2.10", "In -1.21 3.36 -2.10", "In -3.58 0.02 -2.10", "In -3.58 0.02 2.10", "In 3.60 0.02 2.05", "In 1.18 -3.40 2.05", "In 1.18 -3.40 -2.05", "In 3.60 0.02 -2.05", "In -2.37 -3.41 0.00", "In 2.42 3.37 0.00", "In -0.03 0.02 4.15", "In -0.03 0.02 -4.16"]}}, "run_times": ["r²SCAN relaxation of the host alone in the dipole's cell, with a search for lower electronic states, in our DFT code (576 atoms): 53 s on one H200.", "a search of a defect's sites and shapes, with the learned potential PET-MAD, 2 runs (576 atoms): 271 to 282 s each on 16 vCPUs (AMD EPYC).", "r²SCAN relaxation of the defect in the dipole's cell, with a search for lower electronic states, in our DFT code, 14 runs (576 atoms): 51 to 132 s each on one H100.", "relaxations with a learned potential, and not DFT, 6 runs (576 atoms): 4 to 10 s each on one shared H100.", "HSE06 single point of the defect in the dipole's cell, with a search for lower electronic states, in our DFT code (576 atoms): 114 s on one H100.", "HSE06 single point of the host alone in the dipole's cell, with a search for lower electronic states, in our DFT code (576 atoms): 116 s on one H100.", "r²SCAN relaxation of carriers that the clean core traps, in the dipole's cell, with a search for lower electronic states, in our DFT code (576 atoms): 379 s on one H200.", "HSE06 single point of carriers that the clean core traps, in the dipole's cell, with a search for lower electronic states, in our DFT code (576 atoms): 240 s on one H200.", "r²SCAN relaxation of carriers that the clean core traps, in the dipole's cell, with a search for lower electronic states, in our DFT code, 7 runs (576 atoms): 55 to 415 s each on one H100.", "r²SCAN relaxation of the host after the guest has left, in the dipole's cell, with a search for lower electronic states, in our DFT code (576 atoms): 72 s on one H100.", "HSE06 single point of carriers that the clean core traps, in the dipole's cell, with a search for lower electronic states, in our DFT code, 2 runs (576 atoms): 127 to 142 s each on one H100.", "dielectric-dependent r²SCAN hybrid single point of the defect in the dipole's cell, with a search for lower electronic states, in our DFT code (576 atoms): 154 s on one H100.", "dielectric-dependent r²SCAN hybrid single point of the host alone in the dipole's cell, with a search for lower electronic states, in our DFT code (576 atoms): 153 s on one H100.", "r²SCAN relaxation of the host alone in the perfect supercell, with a search for lower electronic states, in our DFT code (576 atoms): 46 s on one H100.", "r²SCAN relaxation of the defect in the perfect supercell, with a search for lower electronic states, in our DFT code, 5 runs (576 atoms): 50 to 162 s each on one H100.", "HSE06 single point of the defect in the perfect supercell, with a search for lower electronic states, in our DFT code, 2 runs (576 atoms): 120 to 152 s each on one H100.", "HSE06 single point of the host alone in the perfect supercell, with a search for lower electronic states, in our DFT code (576 atoms): 111 s on one H200.", "dielectric-dependent r²SCAN hybrid single point of the defect in the perfect supercell, with a search for lower electronic states, in our DFT code (576 atoms): 166 s on one H100.", "dielectric-dependent r²SCAN hybrid single point of the host alone in the perfect supercell, with a search for lower electronic states, in our DFT code (576 atoms): 148 s on one H200."]}